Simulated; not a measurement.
{"formula": "Co2Zn2Ga", "space_group": "P4/mbm", "property": "relaxed structure and formation energy", "method": {"name": "r²SCAN", "program": "dft", "known_error": "On magnetic metals in our tests, it missed measured formation enthalpies by 0.08 eV per atom and volumes by 2% on average. Its competing phases and elements may have used any of our builds. Put on one zero, their energies agreed within 0.13 meV per atom in nine of ten, but about one magnetic run in fifty ended in another state."}, "notes": ["A learned potential took the relaxation's first steps, and DFT finished it. No distortion of lower symmetry was looked for, except any that an order of spins or orbitals brings, so the crystal may be unstable against one.", "The hull is built from a list of measured and predicted phases of these elements, in the same method. Most of those were relaxed by a learned potential and then loosely by DFT, which in a few left the potential's cell as it was.", "In our tests the cohesive energies of 22 transition metals missed by 0.4 eV per atom on average, and a compound carries its elements' errors in proportion.", "The formation energy is relative to ferromagnetic fcc Co (lower in r²SCAN than its usual form), hcp Zn and α-Ga.", "Our list of phases has no other structure of this formula, so none was compared.", "r²SCAN puts the magnetic metals Cr, Fe and Co too low in energy beside many of their compounds, so one that has been made can seem unstable, most of all where that element is among its competing phases. In our tests, the formation energies of CoSb, Co₂P, Zr₂Co, HfCo₂, FeGe, FeSi and Cr₃Si lay about 0.1 to 0.2 eV per atom above measured ones, but those of Pt's alloys with Cr or Fe (CrPt₃, FePt, FePt₃ and Fe₃Pt) lay about as far below.", "r²SCAN can give a metal moments that are too large, or that the real one lacks, and can choose the wrong order."], "caution": "Some of these results are doubtful; see the notes after them.", "values": {"formation_energy_eV_per_atom": -0.004, "energy_above_hull_meV_per_atom": 112, "cohesive_energy_eV_per_atom": 3.05, "band_gap_eV": 0.0, "states_at_fermi_level_per_eV_per_atom": 0.03, "unenhanced_sommerfeld_coefficient_mJ_per_K2_per_mol_of_atoms": 0.06, "density_g_per_cm3": 7.97, "volume_Å3_per_atom": 13.26, "magnetic_order": "antiferromagnetic", "kind_of_order_is_decided_in_this_method": true, "net_moment_μB_per_formula_unit": 0.0, "dimensions_of_bonding": 3, "is_polar": false, "nearest_neighbours_Å": {"Co–Co": 2.24, "Co–Ga": 2.3, "Co–Zn": 2.55}, "neighbours": {"Co": "1 Co at 2.24 Å, 2 Ga at 2.30 Å and 6 Zn (2 at 2.55 and 4 at 2.59 Å)", "Zn": "6 Co (2 at 2.55 and 4 at 2.59 Å), 5 Zn (1 at 2.72 and 4 at 3.13 Å) and 4 Ga at 2.92 Å", "Ga": "4 Co at 2.30 Å and 8 Zn at 2.92 Å [distorted cuboctahedron]"}, "shortest_distances_of_other_pairs_Å": {"Ga–Ga": 3.79}, "lowest_mixture_of_other_formulas": [{"formula": "Co2Zn3", "space_group": "P4_132", "share_of_atoms": 0.438, "formation_energy_eV_per_atom": -0.069, "structure_is_from": "our own calculations"}, {"formula": "CoGa", "space_group": "Pm-3m", "share_of_atoms": 0.4, "formation_energy_eV_per_atom": -0.189, "structure_is_from": "the Materials Project"}, {"formula": "Co2Zn11", "space_group": "I-43m", "share_of_atoms": 0.163, "formation_energy_eV_per_atom": -0.065, "structure_is_from": "the Materials Project"}], "energy_above_that_mixture_meV_per_atom": 112}, "structure": {"cell": {"a": 5.911, "c": 3.795}, "sites": [["Co", "4g", 0.1338, 0.6338, 0], ["Zn", "4h", 0.3376, 0.8376, 0.5], ["Ga", "2a", 0, 0, 0]], "relaxed_in": "r²SCAN", "before_relaxation": {"source": "a calculated one from the Alexandria database", "space_group": "P4/mbm", "cell": {"a": 5.962, "c": 3.781}, "sites": [["Co", "4g", 0.1364, 0.6364, 0], ["Zn", "4h", 0.3396, 0.8396, 0.5], ["Ga", "2a", 0, 0, 0]]}}, "notes_on_the_results": {"notes": ["The states at the Fermi level are averaged over about 0.1 eV. Its bands overlap so little that this average may be what gives it most of them, so they and the Sommerfeld coefficient are only rough.", "It has no gap, as the valence and conduction bands overlap, by at least 0.16 eV."]}, "run_times": {"relaxation_and_ground_state": ["The learned potential PET-OMat, first guess at the structure, which DFT may not use (10 atoms): 9 s on 4 vCPUs (AMD EPYC).", "r²SCAN single point (10 atoms, 72 k-points, spin-polarised): 28 s on 4 vCPUs (Intel Xeon).", "r²SCAN relaxation, 6 runs: from 8 s (10 atoms, 648 k-points, 4 steps) to 20 s (10 atoms, 300 k-points, spin-polarised, 11 steps) on 16 vCPUs (AMD EPYC), summing to 85 s.", "r²SCAN single point, 8 runs (10 atoms): from 10 s (350 k-points, light settings) to 47 s (350 k-points, spin-polarised, light settings) on 4 vCPUs (AMD EPYC), summing to 3.2 min.", "r²SCAN single point, 8 runs (20 atoms, spin-polarised): from 7 s to 17 s (both of those: 192 k-points, light settings) on 16 vCPUs (AMD EPYC), summing to 1.7 min.", "r²SCAN single point with band energies, 3 runs (20 atoms, 360 k-points, spin-polarised): from 16 s (bands at 13 k-points) to 58 s (bands at 273 k-points) on 16 vCPUs (AMD EPYC), summing to 1.7 min.", "Together these used 93 vCPU-minutes."]}}